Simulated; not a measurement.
{"film": "Cu", "face": "Cu(111)", "precursor": "Cu(dmap)2", "co_reactants": ["Al(CH3)3"], "abbreviations": {"Hdmap": "1-dimethylamino-2-propanol, C5H13NO", "dmap": "1-dimethylamino-2-propoxide, C5H12NO"}, "about": "A calculated cycle of thermal atomic layer deposition (ALD), in growth on one face of the film itself, so it says nothing of nucleation on another material. Its values are calculated, and use a measurement only where they say so. The precursor and the process may never have been tried, and volatility wasn't calculated. * marks an adsorbed species, (g) a gas and (s) a solid. Formulas show which atoms are joined, and no multiple bonds.", "caveat": "In rev-vdW-DF2's tests of this slab with Cl, CO and an adatom, a finer k-mesh than the energies' moved an energy of adsorption by up to 0.02 eV (1.4%), a wider cell (where the site was the same) by 0.03 eV (2.2%), and more held layers by 0.04 eV (3.0%), where the percentages are of those energies' mean size.", "series": ["Thermal ALD on Cu(111) with Al(CH3)3, in which the metal's precursor changes", "Thermal ALD on Cu(111) from Cu(dmap)2, in which the co-reactant changes", "Thermal ALD from Cu(dmap)2 and Al(CH3)3, in which the film or its face changes"], "conditions": "Cu(dmap)2 at 10 Pa for 2 s, then Al(CH3)3 at 100 Pa for 10 s, each followed by 5 s in vacuum. Single Al(CH3)3 units are in equilibrium with larger molecules, which are taken to land as such units with no barrier.", "method": {"slab": "The slab was cut from the crystal at rev-vdW-DF2's lattice (a = 3.608 Å), and is 6.2 Å thick, with its lowest 50% of atoms held.", "dft": "Plane-wave PAW DFT in our DFT code. Each adsorbed fragment and each step was calculated alone on a slab about 11 to 14 Å wide. Learned potentials proposed poses and paths, and rev-vdW-DF2 gave the structures and the adsorbates' harmonic vibrations. r²SCAN+rVV10, optB88-vdW and RPBE are single points on those. optB88-vdW is close kin to rev-vdW-DF2, so their agreement shows little. RPBE has no dispersion, and can leave a molecule unbound on those structures, which acts as a false barrier to its landing, so its kinetics means little for bulky precursors.", "network": "The steps were listed by rule: the loss of each ligand, the scissions of small fragments, chosen transfers of H and of ligands, and the ways to volatile products. A step outside that list may be faster. A metal complex or silane that any of our cycles doses is taken only in the pose in which it lands, even where a step makes it on the face. Some have a form that is lower by 0.2 to about 2 eV, so such a step can be far too slow. A larger ligand breaks down only by the one or two routes that a rough search with the learned potential PET-MAD found easiest, and takes H in one order. That choice matters: for one Ru precursor, adding other cycles' carbon fragments cut the growth 7 to 600 times, and the precursor's own deposition thousands of times. The co-reactant by itself runs on all this cycle's steps, which depend on the precursor's ligands, so its own deposit, and whether growth counts as self-limited, can differ greatly between cycles on one face.", "rates": "Harmonic transition-state theory, on the adsorbates' own modes less a saddle's lowest, with those under 50 cm⁻¹ raised to that, and ideal gases with their full entropy. There's no tunnelling, and equivalent paths count once. Diffusion and a molecule's landing in its adsorbed state are assumed to have no barrier. An atom joins or leaves a solid, with no barrier, as a bare adatom. On a flat face a lone one usually lies well above the solid, so the last ligand may leave more easily at a real step or island. A metal atom can also do so with one of the face's O, as at a kink, and in a further run with one halogen. Either can give etching, which may or may not be real. Where DFT's layers of a compound film's own elements, or of Al or Zn, gather into islands, atoms also pass straight between those and the solids, which can speed etching as well as growth, though a step's values are a lone adatom's. Other atoms first have to leave theirs.", "simulation": "Our own mean-field rate equations, with 15 sites a nm² and nothing fitted to measurements, ran from the clean face for up to 100 cycles. Residues can go on building up for thousands, so even a growth that isn't marked as still changing may later fall, or stop. By-products never return, one with a metal, Si or B but no C or H leaves no faster than its vapour pressure in that functional allows (where it isn't also a reactant, and the calculated solids and 100 Pa of O2 can make it up; RPBE's is often many powers of ten above the others', and can give false etching), and the face keeps its structure. In a cycle, residues stay on top and block the face, and a solid that their chemical potentials favour is only noted. The precursor was also run by itself, on the steps that all its cycles on this face share, and once more with its metal's carbides, nitrides, oxides and phosphides free to grow and one atomic layer of the film within reach. Any carbon of its own can also become graphite, with no barrier, in a third such run, and in no other. In those three its own O, and its N except on a nitride, are crowded as its other fragments are. No other solid has a surface of its own, so the model can miss the growth of an oxide that ends a real window. The cycles ended sooner only where they repeated exactly, or were very slow to integrate. Any others are marked as still changing if their deposit varied by over 5% plus 0.005 atoms a nm² in the last 30, unless they swing. A swing's mean can depend on the time steps. Bare foreign adatoms that are under 1e-20 a site name no solid, unless the face also holds islands of them, or bare carbon chains.", "crowding": "A fragment's binding weakens as in DFT's layers of it, or of one with the same two or more atoms other than H, and steeply beyond the densest, which a small cell can make too sharp for a large ligand. Any other, and NH3, is raised by the layer's spreading pressure times its van der Waals footprint, and if it's volatile by at most its binding. Any attraction in DFT's layers is left out, unless single atoms gather into islands. A gas with a calculated vapour pressure counts as volatile above 1e-4 Pa, a sharp switch that can itself start or stop the growth. Only this cycle's own layers lend their curves, so another cycle on this face may crowd the same fragment differently. A molecule that may lie on top of the layer takes almost no room, so one that evaporates slowly can pile up past a layer. A metal complex's saddle is raised as its reactants are, and any other by the mean of its two sides. There are no hydrogen bonds between unlike species, so NH3 and H2O are hindered too much. In 5678 of our rev-vdW-DF2 calculations of a fragment or a saddle in a layer of another, made after this rule was chosen, the mean rise was 0.52 eV, and 0.80 eV by this rule, whose mean error was 0.50 eV (77% of the rises' mean size). 40% of those layers were of O, CO, Cl or F, and 75% on pure metals. A full layer can jam, since a step's products need their whole size in it, which can give a false lack of growth. Growth can be very sensitive to those sizes: making one residue 7% smaller cut one cycle's a hundredfold, and giving fragments that differ only in H their own sizes, in place of one, moved some onsets by over 200 K, in several functionals alike. The model also assumes that H crowds only H, that bare metal atoms crowd only each other, that a co-reactant's own O, N, halogen, Si, B, Al or Zn species crowd only each other (but for O beside a halide or oxide precursor), and that all the rest crowd each other. In DFT's layers those groups do crowd each other. The assumption stands in for a real layer's defects and for reactions on top of it, so the groups' amounts can add up to more than a real face holds. One further run has a single group. Where a layer was calculated in two cells, and its lone fragment binds more strongly in the wider one than in the narrower, that gain is left out, as is any smaller repulsion."}, "checks_against_measurements": ["This model missed our pass mark against published processes (70% of each outcome right, and temperatures within 50 K, better than guessing their median and 75% in order). So did an earlier version, whose cases guided its changes. It ran at its own doses, on flat faces, and is fitted to no case, but wasn't built blind to any. Growth counted, self-limited or not, at any temperature that the paper tried, unless one foreign solid stayed favoured. The figures are rev-vdW-DF2's. Its new cases are too few for a pass. Of 6 processes that grew the metal, it grew it in 3, but all of those are just old cases with one more dose. In 6 that grew an oxide or a nitride, it grew no metal, but nothing else either. For 7 precursors, its temperatures of decomposition were a mean 219 K from the published ones (42% of the absolute temperature; +162 K with its sign), or 120 K (23%; +40 K) if their carbon can become graphite, against 85 K for guessing their median. Many of the published ones are only upper bounds, and one is disputed. On the old cases, which are no test of the changes, it grew the metal in 19 of the 24 that did (RPBE in 4, and rev-vdW-DF2 in 2 if every adsorbate crowds every other), and wrongly in 3 of the 11 that didn't. It was off by 78 K (16%; +58 K) in 18 lowest reported temperatures of growth, against 47 K for guessing, and by 267 K (50%; +255 K) in 8 of decomposition, or 126 K (24%; +37 K) with graphite, against 86 K. Temperatures outside 50 to 650 °C count as those ends, and without graphite 9 of the 15 precursors didn't decompose below 650 °C. Most of the processes that grew the metal burn the ligands of Ru, Rh or Ir, and none confirms the model's growth from a chloride, or of a silicide or an aluminide.", "The model also missed our pass mark on published processes for Co, Cu, Ni, Pt, W and four nitrides, with no silicide or aluminide among them. They were listed beforehand, but the model was then changed after runs on closely related cycles, and a few weren't calculated. In rev-vdW-DF2 it grew the metal in 13 of 15 that did (7 if every adsorbate crowds every other, and 4 in RPBE), though two of those were only a Cu precursor's own decomposition. The count stayed at 13 until more of nitrogen's steps were added, which made it 14, but that came after these results had been seen, so the gain is no test. It grew the metal in just 2 of 12 more that had been set aside as poorer tests. It grew a conducting nitride in 2 of 10 that did, and only from 450 °C. Of 28 that gave an oxide, another nitride or nothing, it wrongly grew the conductor in 11 (4 with that crowding), and nothing in 14. With O₂ or O₃ as the only co-reactant, all 12 processes of Co, Cu, Ni and W really gave oxides, but it gave the metal in 7. It was off by a mean 122 K (23% of the absolute temperature; +89 K with its sign) in 11 lowest reported temperatures of growth, most of all on the nitrides, against 79 K for guessing their median. In 11 temperatures of decomposition, many only bounds and none on Cu or Ni, it was off by 264 K (51%; +264 K), or 135 K (26%; +84 K) with graphite, against 66 K. Those figures count as 650 °C the 2 that didn't grow below that, and the 7 that didn't decompose (1 with graphite).", "Against the tabulated enthalpies of 26 whole reactions of 12 precursors (halides, carbonyls and RuO₄), for each molecule of precursor, the mean absolute error was 1.57 eV (47% of the mean size) in rev-vdW-DF2, 1.59 (47%) in r²SCAN+rVV10, 1.94 (57%) in optB88-vdW and 1.76 (52%) in RPBE. Every one was too far uphill in every method, so the methods' spread doesn't show this error. VASP repeated three of them in all but RPBE, and was a further 0.05 to 0.36 eV uphill (2% to 13% of the error). In rev-vdW-DF2, 93 differences between them of over 0.3 eV (5.1 on average) were 15% off, and 95% had the right sign. So rev-vdW-DF2 missed our pass mark (0.5 eV and 15%). For 3 that burn two precursors' ligands, the mean absolute error was 5.53 eV (8.9% of the mean size) in rev-vdW-DF2, 4.46 (7.1%) in r²SCAN+rVV10, 5.67 (9.1%) in optB88-vdW and 4.88 (7.8%) in RPBE. So rev-vdW-DF2 missed our pass mark (the same).", "Against 15 barriers of small molecules on Ru, Rh, Ir and NiAl, derived from measurements (three are those of functionals that match molecular beams, one of them RPBE), the mean absolute error was 0.41 eV (46% of the mean size) in rev-vdW-DF2, 0.50 (55%) in r²SCAN+rVV10, 0.35 (39%) in optB88-vdW and 0.16 (18%) in RPBE. On average rev-vdW-DF2 put the 7 from the gas 0.56 eV (77%) too low, the 5 splittings on the surface 0.29 eV (31%) too low and the 3 recombinations 0.28 eV (22%) too high. In rev-vdW-DF2, 29 differences between them of over 0.2 eV (0.87 on average) were 58% off, and 86% had the right sign. So rev-vdW-DF2 missed our pass mark (0.2 eV and 25%, with differences under 50% off and 85% right in sign). RPBE met it. Trends between faces are barely tested. No measured case had a halogen, a precursor or a large ligand, or was on Mo or a silicide.", "Against 9 binding energies of H, O and small molecules on Ru, Rh and Ir, derived from measurements, the mean absolute error was 0.33 eV (29% of the mean size) in rev-vdW-DF2, 0.49 (43%) in r²SCAN+rVV10, 0.33 (29%) in optB88-vdW and 0.29 (25%) in RPBE. In rev-vdW-DF2, all of them were too strong. RPBE's error is mostly that of NH₃ and two alkanes, which it binds too weakly or not at all. In rev-vdW-DF2, 7 differences between them of over 0.2 eV (0.61 on average) were 25% off, and 100% had the right sign. So rev-vdW-DF2 missed our pass mark (0.2 eV and 25%, with differences under 50% off and 85% right in sign). Trends between faces are barely tested. No measured case had a halogen, a precursor or a large ligand, or was on Mo or a compound."], "this_network": {"fragments": 93, "steps": {"with a saddle": 143, "with no saddle on their lowest proposed path": 1, "with an estimated top": 2}, "layers": 19}, "how_steps_are_given": "Each functional's list is the reaction energy and the barrier (electronic, in eV), and log10 of the rate constant per second at 200, 300 and 400 °C. All are for the bare face, and count from reactants that lie apart, so crowding changes them. A rate is the constant times each reactant's coverage, and a landing's is for one site at its dose's pressure. The bonds and the prefactor are rev-vdW-DF2's, and the prefactor goes with the electronic barrier at 300 °C. The lists of fastest steps rank only scissions, chosen transfers and desorption, and not additions or most other reverse steps, which may be faster.", "cycle": {"simulation": "rev-vdW-DF2's at 50 °C", "outcome": "unlimited growth", "its last cycle's balance for each Cu atom, to two figures, without traces but with side reactions, which an endless supply of gas can make huge": "Cu(dmap)2(g) → Cu(s) + 0.32 Hdmap(g) + 1.7 CH3N(CH3)CH2C(CH3)O(g) + 0.68 H2(g)", "route": "One closed route along that cycle's net flows, for one unit of Cu. Others run beside it, so its net reaction needn't be the balance. On balance this route takes up no Al(CH3)3.", "net": {"reaction": "Cu(dmap)2(g) → Cu(s) + 2 CH3N(CH3)CH2C(CH3)O(g) + H2(g)", "electronic energy, and free energy at 200, 300 and 400 °C with each gas at 1 bar, in eV": {"rev-vdW-DF2": [0.31, -1.78, -2.15, -2.52], "r²SCAN+rVV10": [0.69, -1.4, -1.77, -2.14], "optB88-vdW": [0.39, -1.7, -2.07, -2.44], "RPBE": [-0.35, -2.44, -2.81, -3.18]}, "agreement": "The functionals agree on the sign at 300 °C, where they differ by up to 1.04 eV, or 47% of its mean size.", "by_other_methods": {"about": "Enthalpy at 298 K, partly from measurement. The gases and the solid's free atoms are in each method, in Gaussians, with rev-vdW-DF2's vibrations. The atoms condense by their elements' measured enthalpies of sublimation (CRC Handbook, 2000), and a compound forms from its elements in rev-vdW-DF2. It has no spin–orbit coupling, whose lowering of a heavy atom would put deposition further downhill. No rate or simulation uses it. Against the tabulated enthalpies of 12 reductions of gaseous halides and oxides by H₂, the mean absolute error was 0.46 eV (20% of the mean size) in ωB97M-V, 0.55 (23%) in ωB97M(2) and 0.35 (15%) in CCSD(T). So ωB97M-V missed our pass mark (0.5 eV and 15%). On the 26 reactions by which the slabs' methods were checked, the mean absolute error was 0.72 eV (21% of the mean size) in ωB97M-V, 0.85 (25%) in ωB97M(2) and 0.32 (9.4%) in CCSD(T). On the 3 that burn ligands, the mean absolute error was 1.68 eV (2.7% of the mean size) in ωB97M-V, 1.68 (2.7%) in ωB97M(2) and 0.32 (2.1%) in CCSD(T) (on the 1 that gave a value). No scored case had Rh or Ir.", "enthalpy_at_25_°C_eV": {"ωB97M-V": 0.3, "ωB97M(2)": 0.35}}}, "doses": [{"dose": "Cu(dmap)2", "sum": "Cu(dmap)2(g) → Cu(s) + 2 CH3N(CH3)CH2C(CH3)O(g) + H2(g)", "steps": [{"step": "Cu(dmap)2(g) → Cu(dmap)2*", "rev-vdW-DF2": [-2.25, 0.0, 3.7, 3.7, 3.6], "r²SCAN+rVV10": [-2.65, 0.0, 3.7, 3.7, 3.6], "optB88-vdW": [-2.51, 0.0, 3.7, 3.7, 3.6], "RPBE": [0.02, 0.02, -2.1, -1.9, -1.8]}, {"step": "Cu(dmap)2* → Cu(CH3N(CH3)CH2C(CH3)O)(dmap)* + H*", "times": "2", "rev-vdW-DF2": [0.14, 0.81, 6.4, 7.6, 8.5], "r²SCAN+rVV10": [0.08, 0.78, 6.6, 7.8, 8.7], "optB88-vdW": [0.21, 0.86, 5.8, 7.1, 8.1], "RPBE": [-0.06, 0.95, 4.8, 6.4, 7.4], "bonds_at_the_saddle": "C–H 1.72 Å", "log10_prefactor": 14.7}, {"step": "Cu(CH3N(CH3)CH2C(CH3)O)(dmap)* → Cu(dmap)* + CH3N(CH3)CH2C(CH3)O*", "times": "2", "note": "Its lowest proposed path had no saddle. Any further barrier is the height of a pose on that path over the lowest one.", "rev-vdW-DF2": [0.1, 0.14, 11.6, 11.9, 12.1], "r²SCAN+rVV10": [0.0, 0.1, 12.1, 12.5, 12.7], "optB88-vdW": [0.13, 0.13, 11.3, 11.6, 11.9], "RPBE": [0.32, 0.37, 9.3, 10.0, 10.5], "log10_prefactor": 13.2}, {"step": "Cu(dmap)* → Cu* + dmap*", "rev-vdW-DF2": [0.28, 0.6, 7.0, 8.0, 8.8], "r²SCAN+rVV10": [0.29, 0.63, 6.6, 7.7, 8.5], "optB88-vdW": [0.26, 0.57, 7.2, 8.2, 8.9], "RPBE": [0.52, 0.63, 6.7, 7.8, 8.5], "bonds_at_the_saddle": "Cu–N 3.01 Å", "log10_prefactor": 13.3}, {"step": "Cu(dmap)* + dmap* → Cu(dmap)2*", "rev-vdW-DF2": [0.47, 0.73, 5.4, 6.7, 7.6], "r²SCAN+rVV10": [0.74, 0.88, 3.7, 5.3, 6.5], "optB88-vdW": [0.4, 0.66, 6.1, 7.3, 8.1], "RPBE": [0.17, 0.76, 5.1, 6.4, 7.4], "bonds_at_the_saddle": "Cu–O 2.57 Å", "log10_prefactor": 13.1}, {"step": "CH3N(CH3)CH2C(CH3)O* → CH3N(CH3)CH2C(CH3)O(g)", "times": "2", "rev-vdW-DF2": [0.86, 0.86, 9.5, 10.9, 11.9], "r²SCAN+rVV10": [1.2, 1.2, 5.9, 8.0, 9.4], "optB88-vdW": [1.0, 1.0, 8.0, 9.7, 10.9], "RPBE": [-0.52, 0.0, 13.0, 13.1, 13.1], "log10_prefactor": 18.5}, {"step": "2 H* → H2*", "rev-vdW-DF2": [0.37, 0.91, 4.5, 6.2, 7.4], "r²SCAN+rVV10": [0.67, 1.01, 3.6, 5.4, 6.7], "optB88-vdW": [0.27, 0.94, 4.3, 6.0, 7.2], "RPBE": [0.19, 0.94, 4.3, 6.0, 7.2], "bonds_at_the_saddle": "H–H 1.00 Å", "log10_prefactor": 14.2}, {"step": "H2* → H2(g)", "rev-vdW-DF2": [0.04, 0.04, 11.2, 11.1, 11.0], "r²SCAN+rVV10": [0.05, 0.05, 11.1, 11.1, 11.0], "optB88-vdW": [0.05, 0.05, 11.1, 11.0, 11.0], "RPBE": [-0.02, 0.0, 11.9, 11.6, 11.5], "log10_prefactor": 11.4}, {"step": "Cu* → Cu(s)", "reaction_energy_eV": {"rev-vdW-DF2": -0.81, "r²SCAN+rVV10": -0.97, "optB88-vdW": -0.76, "RPBE": -0.7}}]}]}, "competing_reactions": {"fastest_steps_of_each_reactant_and_ligand": {"Cu(dmap)2*": [{"step": "Cu(dmap)2* → Cu(dmap)* + dmap*", "rev-vdW-DF2": [-0.47, 0.26, 9.4, 9.9, 10.2], "r²SCAN+rVV10": [-0.74, 0.14, 10.6, 10.9, 11.1], "optB88-vdW": [-0.4, 0.27, 9.3, 9.8, 10.2], "RPBE": [-0.17, 0.59, 5.8, 6.9, 7.7], "bonds_at_the_saddle": "Cu–O 2.57 Å", "log10_prefactor": 12.1}, {"step": "Cu(dmap)2* → Cu(CH3N(CH3)CH2C(CH3)O)(dmap)* + H*", "values": "as above"}, {"step": "Cu(dmap)2* + H* → Cu(dmap)* + Hdmap*", "note": "Its top is the highest of several saddles.", "rev-vdW-DF2": [-0.18, 0.75, 6.0, 7.3, 8.2], "r²SCAN+rVV10": [-0.1, 0.9, 4.3, 5.9, 7.1], "optB88-vdW": [-0.13, 0.77, 5.6, 7.0, 8.0], "RPBE": [-0.28, 0.86, 4.8, 6.3, 7.4], "bonds_at_the_saddle": "Cu–O 1.95 Å, O–H 1.49 Å", "log10_prefactor": 13.8}, {"step": "Cu(dmap)2* → Cu(dmap)2(g)", "rev-vdW-DF2": [2.25, 2.25, -5.4, -1.3, 1.5], "r²SCAN+rVV10": [2.65, 2.65, -9.7, -4.8, -1.5], "optB88-vdW": [2.51, 2.51, -8.2, -3.6, -0.4], "RPBE": [-0.02, 0.0, 13.0, 13.1, 13.1], "log10_prefactor": 18.4}], "Al(CH3)3*": [{"step": "Al(CH3)3* → Al(CH3)2* + CH3*", "note": "Its top isn't a converged saddle, but is held where a learned potential's was.", "rev-vdW-DF2": [0.06, 0.23, 10.6, 11.0, 11.3], "r²SCAN+rVV10": [-0.01, 0.21, 10.8, 11.2, 11.5], "optB88-vdW": [0.16, 0.3, 9.9, 10.5, 10.8], "RPBE": [0.05, 0.25, 10.4, 10.9, 11.2], "log10_prefactor": 13.1}, {"step": "Al(CH3)3* → Al(CH3)3(g)", "rev-vdW-DF2": [0.78, 0.78, 8.6, 9.9, 10.8], "r²SCAN+rVV10": [1.11, 1.11, 5.1, 7.1, 8.4], "optB88-vdW": [0.85, 0.85, 7.9, 9.3, 10.3], "RPBE": [-0.27, 0.0, 13.0, 13.1, 13.1], "log10_prefactor": 16.8}], "dmap*": [{"step": "dmap* → CH3N(CH3)CH2C(CH3)O* + H*", "rev-vdW-DF2": [0.72, 1.18, 2.8, 4.7, 6.1], "r²SCAN+rVV10": [0.82, 1.28, 1.8, 3.8, 5.3], "optB88-vdW": [0.74, 1.22, 2.4, 4.4, 5.8], "RPBE": [0.42, 1.1, 3.7, 5.4, 6.7], "bonds_at_the_saddle": "C–H 1.68 Å", "log10_prefactor": 15.1}], "CH3*": [{"step": "CH3* → CH3(g)", "rev-vdW-DF2": [1.63, 1.63, -0.2, 2.6, 4.5], "r²SCAN+rVV10": [1.7, 1.7, -0.9, 2.0, 4.1], "optB88-vdW": [1.55, 1.55, 0.6, 3.3, 5.1], "RPBE": [1.05, 1.05, 5.9, 7.7, 8.9], "log10_prefactor": 16.9}, {"step": "CH3* → CH2* + H*", "rev-vdW-DF2": [0.78, 1.39, -0.8, 1.6, 3.2], "r²SCAN+rVV10": [0.71, 1.39, -0.8, 1.5, 3.2], "optB88-vdW": [0.83, 1.44, -1.3, 1.1, 2.8], "RPBE": [0.87, 1.47, -1.6, 0.9, 2.6], "bonds_at_the_saddle": "C–H 2.09 Å", "log10_prefactor": 13.8}]}, "the_precursor_alone": {"about": "One dose and purge of the precursor on the clean face at 400 °C, in rev-vdW-DF2's simulation.", "gases_given_off_less_taken_up_per_nm2": {"CH3N(CH3)CH2C(CH3)O(g)": 250000, "Cu(dmap)2(g)": -120000, "H2(g)": 120000, "Hdmap(g)": 360}, "left_on_each_nm2": {}, "one_of_its_routes": "Cu(dmap)2(g) → Cu(s) + 2 CH3N(CH3)CH2C(CH3)O(g) + H2(g)", "steps": [{"step": "Cu(dmap)2(g) → Cu(dmap)2*", "values": "as above"}, {"step": "Cu(dmap)2* → Cu(dmap)* + dmap*", "values": "as above"}, {"step": "Cu(dmap)* → Cu* + dmap*", "values": "as above"}, {"step": "dmap* → CH3N(CH3)CH2C(CH3)O* + H*", "times": "2", "values": "as above"}, {"step": "CH3N(CH3)CH2C(CH3)O* → CH3N(CH3)CH2C(CH3)O(g)", "times": "2", "values": "as above"}, {"step": "2 H* → H2*", "values": "as above"}, {"step": "H2* → H2(g)", "values": "as above"}, {"step": "Cu* → Cu(s)", "values": "as above"}]}, "by_thermodynamics": {"about": "Each reactant's most favourable overall reaction by itself or with the film, whatever its rate, among the calculated solids and this network's gases, by rev-vdW-DF2's free energy at 300 °C.", "Cu(dmap)2": {"reaction": "Cu(dmap)2(g) → Cu(s) + 3 C(s) + CO2(g) + N2(g) + 6 CH4(g)", "electronic energy, and free energy at 200, 300 and 400 °C with each gas at 1 bar, in eV": {"rev-vdW-DF2": [-3.91, -9.41, -10.43, -11.43], "r²SCAN+rVV10": [-3.74, -9.24, -10.25, -11.26], "optB88-vdW": [-3.98, -9.49, -10.5, -11.51], "RPBE": [-5.63, -11.13, -12.14, -13.15]}, "agreement": "The functionals agree on the sign at 300 °C, where they differ by up to 1.89 eV, or 17% of its mean size."}, "Al(CH3)3": {"reaction": "3 Cu(s) + Al(CH3)3(g) → Cu3Al(s) + 3/4 C(s) + 9/4 CH4(g)", "electronic energy, and free energy at 200, 300 and 400 °C with each gas at 1 bar, in eV": {"rev-vdW-DF2": [-2.03, -2.38, -2.45, -2.52], "r²SCAN+rVV10": [-2.12, -2.47, -2.55, -2.61], "optB88-vdW": [-1.83, -2.18, -2.25, -2.32], "RPBE": [-1.89, -2.24, -2.31, -2.38]}, "agreement": "The functionals agree on the sign at 300 °C, where they differ by up to 0.30 eV, or 13% of its mean size."}}, "decomposition_in_the_gas": {"method": "Single points in Gaussian bases in our DFT code, on PBE0-D3(BJ) structures, for the single steps that a search with the learned potential OrbMol-v2 found likeliest. Saddles have transition-state theory's rates, and bonds that break without one a ceiling, from rejoining at every collision. The rates are for 10 Pa of the vapour in 100 Pa of N2, and are forward ones alone, so less is lost where the products rejoin. Surfaces, chains and routes of several steps aren't counted, and can be far faster. Against 5 measured rates of silanes' and aluminium alkyls' eliminations at high pressure, the rates were off by a mean factor of 18.1 in ωB97M-V, 19.8 in PBE0-D3(BJ) and 86.0 in r²SCAN-D4. As free-energy barriers, in ωB97M-V, 8 differences between them of over 0.2 eV (0.68 on average) were 29% off, and 100% had the right sign. So ωB97M-V missed our pass mark (tenfold, with differences under 50% off and 85% right in sign). No transition metal's rate was checked, nor the slowing at low pressure. These rates aren't in the simulation.", "Cu(dmap)2": {"fastest_at_400_°C": "Cu(dmap)2 → CuH(dmap) + CH3N(CH3)CH2C(CH3)O", "log10 of the calculated channels' forward rate per second at 200, 300 and 400 °C": {"ωB97M-V": [-3.4, -0.4, 1.7], "PBE0-D3(BJ)": [-2.5, 0.4, 2.4], "r²SCAN-D4": [-1.3, 1.3, 3.2], "ωB97M(2)": [-3.2, -0.2, 1.9]}}, "Al(CH3)3": {"fastest_at_400_°C": "Al(CH3)3 → Al(CH3)2 + CH3", "log10 of a ceiling on the calculated channels' forward rate per second at 200, 300 and 400 °C": {"ωB97M-V": [-21.6, -14.8, -9.9], "PBE0-D3(BJ)": [-18.9, -12.6, -8.1], "r²SCAN-D4": [-17.6, -11.4, -7.1], "ωB97M(2)": [-21.1, -14.3, -9.6], "CCSD(T)": [-20.3, -13.7, -9.0]}}}}, "simulated_growth": {"about": "Simulated every 25 °C. Growth is the metal's atoms a nm² in the last cycle, and counts from 0.15. It's unlimited, as in chemical vapour deposition, if it's over 30 or if a dose of the precursor by itself still deposits over a quarter as much after 200 to 1,900 s of it, on the shared steps, which lack any traps or routes that this cycle's add. That deposit may then still be changing, by tenfold or more. What one reactant deposits otherwise is named at about that share, and etching is a net loss of the metal. Such rates assume an endless supply of gas. Self-limited growth needn't be saturated, since the cycle may clear the residues that stop a reactant by itself. A window is where growth is self-limited, the metal's share of the deposit is within 9 at.% of the film's, the precursor doesn't go on depositing with its residues, and no foreign solid is named. One is named only if it's favoured at the end of every dose (in unlimited growth, of the precursor's), among the elements and the incomplete set of compounds, nearly all binary, that were calculated. The face also has to hold over one atom a nm² of each of its foreign elements, even if only in whole ligands, so a solid may be favoured within a window too. Of several, the one that gains most for each of its atoms is named, though another may be more stable. All four functionals put every checked deposition from a halide, a carbonyl or RuO4 too far uphill, by about half of its enthalpy's mean size, so a lack of growth, or etching, may be false even where they agree.", "doubt": "Published ALD with this precursor runs at 80 to 175 °C, so any deposition by itself there, and the unlimited growth that follows from it, are probably false. As the precursor lands, a ligand already lets go of much of its hold on the metal, so its binding includes that, and its first barriers aren't those of the whole molecule. Whether a search finds such a form is partly chance, and can make similar precursors' binding differ by over 2 eV. The precursor's carbon has no sink in the model's main runs, so any that stays shuts the face, and limits the growth by assumption. A lack of deposition by the precursor alone, or a window's upper end, is therefore no sign that it's stable. In the other limit, if its carbon can also become graphite with no barrier, which may be too easy, the precursor alone first goes on depositing at 50 °C in rev-vdW-DF2. Only bare C atoms and chains become graphite, so any other fragments can jam the face, and delay that by over 100 K.", "rev-vdW-DF2": {"outcomes": {"50 to 275 °C": "unlimited growth", "300 °C": "unlimited growth, with solid Cu3Al favoured", "325 to 425 °C": "unlimited growth, with solid Cu9Al4 favoured", "450 °C": "unlimited growth, with solid Al4C3 favoured", "475 to 500 °C": "unlimited growth, with solid C favoured", "525 °C": "unlimited growth, with solid AlN favoured", "550 to 650 °C": "unlimited growth, with solid C favoured"}, "°C": [100, 150, 200, 250, 300, 350, 400], "Cu in a cycle": [1000, 2500, 14000, 65000, 130000, 130000, 120000], "Al in a cycle": [0, 0, 0, 0, 0, 0, 4.0], "Cu from the precursor alone, with no sink for its carbon": [1000, 2500, 14000, 65000, 130000, 130000, 120000], "Cu from the precursor alone, if its residues can form solids, and its carbon graphite, with no barrier": [1000, 2500, 14000, 65000, 130000, 130000, 120000], "atoms from Al(CH3)3 alone, in one dose after a long exposure of the clean face": [0, 0, 0, 0, 0.03, 0.41, 3.9], "C left in broken ligands by its first dose": [0, 0, 0, 0, 0, 0, 0]}, "r²SCAN+rVV10": {"outcomes": {"50 to 175 °C": "unlimited growth", "200 to 225 °C": "unlimited growth, with solid Cu3Al favoured", "250 to 300 °C": "unlimited growth, with solid Cu9Al4 favoured", "325 to 375 °C": "unlimited growth, with solid C favoured", "400 to 425 °C": "unlimited growth, with solid AlN favoured", "450 to 575 °C": "unlimited growth, with solid C favoured", "600 to 625 °C": "unlimited growth, off the film's composition, with solid C favoured", "650 °C": "unlimited growth, off the film's composition, with solid C favoured; the co-reactant by itself, from the clean face, goes on depositing its own metal"}, "°C": [100, 150, 200, 250, 300, 350, 400], "Cu in a cycle": [330, 630, 5400, 22000, 82000, 130000, 120000], "Al in a cycle": [0, 0, 0, 0.034, 0.57, 8.3, 71], "Cu from the precursor alone, with no sink for its carbon": [330, 760, 5400, 22000, 82000, 130000, 120000], "Cu from the precursor alone, if its residues can form solids, and its carbon graphite, with no barrier": [330, 760, 5400, 22000, 82000, 130000, 120000], "atoms from Al(CH3)3 alone, in one dose after a long exposure of the clean face": [0, 0, 0, 0.067, 0.99, 10, 71], "C left in broken ligands by its first dose": [0, 0.13, 0.042, 0.024, 0.014, 0.0089, 0.43]}, "optB88-vdW": {"outcomes": {"50 to 275 °C": "unlimited growth", "300 to 325 °C": "unlimited growth, with solid Cu3Al favoured", "350 to 450 °C": "unlimited growth, with solid CuAl favoured", "475 to 525 °C": "unlimited growth, with solid Al4C3 favoured", "550 °C": "unlimited growth, with solid C favoured", "575 to 600 °C": "unlimited growth, with solid AlN favoured", "625 to 650 °C": "unlimited growth, with solid C favoured"}, "°C": [100, 150, 200, 250, 300, 350, 400], "Cu in a cycle": [88, 910, 8300, 38000, 120000, 130000, 120000], "Al in a cycle": [0, 0, 0, 0, 0, 0, 2.7], "Cu from the precursor alone, with no sink for its carbon": [88, 910, 8300, 38000, 120000, 130000, 120000], "Cu from the precursor alone, if its residues can form solids, and its carbon graphite, with no barrier": [88, 910, 8300, 38000, 120000, 130000, 120000], "atoms from Al(CH3)3 alone, in one dose after a long exposure of the clean face": [0, 0, 0, 0, 0.02, 0.3, 2.9], "C left in broken ligands by its first dose": [0, 0, 0, 0, 0, 0, 0]}, "RPBE": {"outcomes": {"50 to 225 °C": "no growth of Cu", "250 to 300 °C": "no growth of Cu, with solid C favoured", "325 to 350 °C": "no growth of Cu, with solid Cu9Al4 favoured", "375 °C": "no growth of Cu, with solid C favoured", "400 to 475 °C": "no growth of Cu, with solid Cu9Al4 favoured; the co-reactant by itself, from the clean face, goes on depositing its own metal", "500 to 650 °C": "the cycles deposit an excess of the co-reactant's metal, with solid Cu9Al4 favoured; the co-reactant by itself, from the clean face, goes on depositing its own metal"}, "°C": [100, 150, 200, 250, 300, 350, 400], "Cu in a cycle": [0, 0, 0, 0, 0, 0, 0], "Al in a cycle": [0, 0, 0, 0, 0, 0, 0.26], "Cu from the precursor alone, with no sink for its carbon": [0, 0, 0, 0, 0, 0, 0], "Cu from the precursor alone, if its residues can form solids, and its carbon graphite, with no barrier": [0, 0, 0, 0, 0, 0, 0], "atoms from Al(CH3)3 alone, in one dose after a long exposure of the clean face": [0, 0, 0, 0, 0, 0.06, 0.24], "still_changing_in_the_last_cycle": "375 °C", "C left in broken ligands by its first dose": [0, 0, 0, 0, 0, 0, 0], "at_400_°C_where_the_cycles_give_no_growth": {"left_on_each_nm2": {"Al*": 13, "Al(CH3)*": 0.71}, "most_limiting_step": "The face is still slowly filling with C, of which the doses remove less than they bring."}}, "rev-vdW-DF2, if every adsorbate crowds every other": {"50 to 275 °C": "unlimited growth", "300 to 350 °C": "no growth of Cu, with solid C favoured", "375 to 650 °C": "no growth of Cu, with solid Cu9Al4 favoured"}}, "one_simulated_cycle": {"about": "Cycle 3 of rev-vdW-DF2's simulation at 50 °C, on each nm². Only the largest amounts are given.", "doses": [{"dose": "Cu(dmap)2", "gases_given_off_less_taken_up": {"CH3N(CH3)CH2C(CH3)O(g)": 2600, "Cu(dmap)2(g)": -1600, "H2(g)": 1000, "Hdmap(g)": 490, "CH4(g)": 1.2}, "left_after_its_purge": {"dmap*": 2.0, "H*": 0.87}}, {"dose": "Al(CH3)3", "gases_given_off_less_taken_up": {"Al(dmap)(CH3)2(g)": 2.0, "Al(CH3)3(g)": -1.4, "CH4(g)": 0.85, "[Al(CH3)3]2(g)": -0.34, "H2(g)": 0.0068}, "left_after_its_purge": {"CH3*": 1.2}}]}, "simulated_window_up_to_400_°C": {"rev-vdW-DF2": "none", "r²SCAN+rVV10": "none", "optB88-vdW": "none", "RPBE": "none", "agreement": "No functional has one.", "rev-vdW-DF2, if every adsorbate crowds every other": "none"}}